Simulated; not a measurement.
{"formula": "HoAlO3", "space_group": "Pnma", "property": "quasiparticle band gap", "method": {"name": "G₀W₀ from r²SCAN, without phonons or spin–orbit coupling", "program": "our DFT code", "known_error": "In our tests on five crystals with 4f electrons in the core, to which it gave 4 to 7 eV, G₀W₀ from r²SCAN lay 0.4 to 2.2 eV above the measured gap, mostly an edge of absorption, which real 4f levels can lower."}, "notes": ["The 4f electrons of Ho are held in the core, so this is the gap between the other bands, and any 4f level inside it is missed. There is no harder PAW file with that core, so every run has the usual one for Ho.", "Excitons absorb light below this gap: by some tens of meV in a covalent semiconductor, by up to several tenths of an eV in an oxide, and by 1 to 4 eV where molecular ions or separate groups, such as NO₂⁻ or VO₄³⁻, hold them.", "Our DFT code gives the quasiparticle levels, and our own scripts extrapolate them in plane waves and k-points and interpolate them onto a denser mesh of k-points.", "Coordinates of k are in the reciprocal axes of the conventional cell.", "The remaining notes are on the crystal's structure and ground state.", "Ho is calculated as trivalent, with its 4f electrons held in the core, so their moment and levels are left out. Its PAW file is pslibrary's, regenerated with an added f projector that was set by agreement with VASP."], "caution": "The crystal's structure or ground state is in some doubt; see the notes after the results.", "values": {"band_gap_eV": 8.75, "gap_type": "indirect, but nearly direct", "valence_top_at": "Γ", "conduction_bottom_at": "near k = (0, 0, 0.2)", "least_direct_gap_eV": 8.79, "least_direct_gap_at": "Γ", "numerical_error_eV": 0.1, "quasiparticle_weight_at_valence_top": 0.8, "quasiparticle_weight_at_conduction_bottom": 0.85, "gap_between_the_same_states_in_r²SCAN_eV": 6.55, "gap_between_the_same_states_with_bare_exchange_eV": 16.8}, "structure": {"cell": {"a": 5.322, "b": 7.346, "c": 5.146}, "sites": [["Ho", "4c", 0.0567, 0.25, 0.4863], ["Al", "4a", 0, 0, 0], ["O", "4c", 0.4764, 0.25, 0.588], ["O", "8d", 0.2048, 0.5463, 0.7044]], "relaxed_in": "r²SCAN", "starting_structure": "a measured one from the Crystallography Open Database"}, "ground_state": {"method": "r²SCAN", "program": "our DFT code", "energy_above_hull_meV_per_atom": 0, "band_gap_eV": 6.55, "magnetic_order_without_4f_moments": "none"}, "notes_on_the_results": {"notes": ["At their nearest, the two edges' k-points lie 0.24 Å⁻¹ apart.", "On 32 k-points, with the screening and the empty bands cut off at 100 eV, G₀W₀'s gap is an unconverged 8.25 eV. Extrapolating the mesh, from 16 and 32 points, changes that by −0.01 eV. Extrapolating the basis, by runs with harder PAW files and cutoffs of up to 260 eV on a coarser mesh, and by a remainder that is fitted to higher cutoffs in small cells, changes it by +0.51 eV. An edge lies between the mesh's points, where the correction is interpolated. The numerical error is about ±0.10 eV, mostly from the basis.", "Leaving out phonons usually makes so wide a gap wider than the real one, but G₀W₀ itself can fall short here, and the two errors then partly cancel: against measured gaps with the phonons' narrowing removed, G₀W₀ from r²SCAN was 0.3 eV too narrow in MgO and 0.9 in LiF.", "The remaining notes are on the crystal's structure and ground state.", "Learned potentials relaxed some other structures of this formula and put them higher, and DFT didn't calculate them, so one may still be lower."]}, "run_times": {"this_property": ["Our DFT code, G₀W₀@r²SCAN quasiparticle energies with their ground state, 4 runs (20 atoms): from 13 s (4 k-points, 521 bands, 100 eV screening cutoff) to 55 s (4 k-points, 1,048 bands, 165 eV screening cutoff) on 4 vCPUs (Intel Xeon), summing to 2.4 min.", "Our DFT code, G₀W₀@r²SCAN quasiparticle energies with their ground state, 2 runs (20 atoms): 42 s (32 k-points, 521 bands, 100 eV screening cutoff) and 83 s (4 k-points, 1,995 bands, 260 eV screening cutoff) on 16 vCPUs (Intel Xeon).", "Our DFT code, r²SCAN single point with band energies (20 atoms, 54 k-points, bands at 9 k-points): 13 s on 4 vCPUs (Intel Xeon).", "Together these used 44 vCPU-minutes."]}}